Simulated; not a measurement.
{"formula": "MgFeTiO4", "space_group": "P4_122", "property": "magnetic ground state among collinear orders", "method": {"name": "r²SCAN+U (U = 2.5 eV on Fe and 1.4 eV on Ti)", "program": "dft", "known_error": "On oxides and halides with a U in our tests, it told rightly whether a magnet has a net moment or is an antiferromagnet in 158 of 184, missed measured ordered moments by 0.3 μB on average, and gave an order to 10 of 11 that really have none. Its competing phases and elements may have used any of our builds. Put on one zero, their energies agreed within 0.13 meV per atom in nine of ten, but about one magnetic run in fifty ended in another state."}, "notes": ["The moments are spins alone, and a site's is that within a sphere whose radius is about 0.4 of its atom's shortest bond.", "A label such as O1 counts that element's sites, in the structure's order.", "In our tests on oxides, the gap in r²SCAN with a U missed measured ones by 0.5 eV on average, and was about as often too wide as too narrow."], "caution": "Some of these results are doubtful; see the notes after them.", "values": {"magnetic_order": "antiferromagnetic", "kind_of_order_is_decided_in_this_method": true, "net_moment_μB_per_formula_unit": 0.0, "site_moments_μB": {"Fe": [3.34, -3.34], "O1": [0.03, -0.03]}, "list_of_orders": [{"order": "the ground state's order (spins opposed in all of the Fe–Fe pairs at 3.66 Å, half at 3.70 Å, none at 5.95 Å, half at 5.98 Å and all at 6.00 Å)", "energy_meV_per_magnetic_atom": -5.9}, {"order": "spins opposed in half of the Fe–Fe pairs at 3.66 Å, half at 3.70 Å, all at 5.95 Å, all at 5.98 Å and all at 6.00 Å", "energy_meV_per_magnetic_atom": -5.1}, {"order": "spins opposed in all of the Fe–Fe pairs at 3.66 Å, none at 3.70 Å, none at 5.95 Å, all at 5.98 Å and none at 6.00 Å", "energy_meV_per_magnetic_atom": -4.9}, {"order": "spins opposed in half of the Fe–Fe pairs at 3.66 Å, half at 3.70 Å, all at 5.95 Å, none at 5.98 Å and all at 6.00 Å", "energy_meV_per_magnetic_atom": -4.9}, {"order": "parallel spins", "energy_meV_per_magnetic_atom": 0}]}, "structure": {"cell": {"a": 6.057, "c": 8.338}, "sites": [["Mg", "4a", 0, 0.2476, 0], ["Fe", "4c", 0.2481, 0.2481, 0.375], ["Ti", "4b", 0.5, 0.2404, 0], ["O", "8d", 0.0315, 0.2641, 0.7518], ["O", "8d", 0.2603, 0.4771, 0.9856]], "relaxed_in": "r²SCAN+U (U = 2.5 eV on Fe and 1.4 eV on Ti)", "starting_structure": "a calculated one from the Open Quantum Materials Database"}, "ground_state": {"method": "r²SCAN+U", "program": "dft", "energy_above_hull_meV_per_atom": 4}, "notes_on_the_results": {"notes": ["By their coarse meshes of k-points, the list's energies can be several meV off.", "The lowest calculated mixture of competing phases rests on the fitted energy of Fe, with which that metal's compounds are usually off by 0.1 eV for each of its atoms, and seldom by over 0.3. Alloys and other metal-rich compounds of Fe are left out in r²SCAN+U, and one of them might lower the mixture.", "Spins are opposed in all of the Fe–Fe pairs at 3.66 Å and in half at 3.70 Å. The spins form (210) layers 1.4 Å apart, two up and two down.", "This is the lowest state found from 12 collinear starts. The list's distances and energies, per Fe, are from rougher runs with fewer k-points, on the structure relaxed from parallel spins. With the full k-points, and relaxed only where that promised a gain, this state lies 6.0 meV per Fe below parallel spins. Relaxing this order promised next to no gain, so its structure is the one to which the parallel start relaxed. The list leaves out further states, from −4.6 up.", "The electrons with a U may settle in several states, and this is the lowest that a search found in this cell."]}}